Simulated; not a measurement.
{"formula": "Cs2HgSn3Se8", "space_group": "P2_12_12_1", "property": "a calculation that gave no result", "of": "the gap and the moments in HISS, a hybrid with two range separations", "method": {"name": "a middle-range hybrid, starting from the crystal as relaxed in r²SCAN+rVV10", "program": "dft", "in_general": "HISS has exact exchange only at middle range (Lucero et al., 2012). Spin–orbit coupling and zero-point motion are left out. Allowing for those, in our tests it usually beat HSE06 in main-group semiconductors above 1.5 eV (tetrahedral ones mostly within 0.3), copper and silver halides, and wide-gap ionic crystals, though there it stays too narrow. Narrower gaps were too wide, and transition-metal oxides' by up to 3 eV. The DFT code gives the levels and the moments, and our own scripts find the band edges among them."}, "notes": ["Its times may leave out other runs that it had begun."], "structure": {"cell": {"a": 7.962, "b": 12.639, "c": 18.569}, "sites": [["Cs", "4a", 0.2394, 0.1851, 0.1577], ["Cs", "4a", 0.2493, 0.119, 0.5487], ["Hg", "4a", 0.016, 0.9972, 0.3464], ["Sn", "4a", 0.0091, 0.4787, 0.6537], ["Sn", "4a", 0.2329, 0.4245, 0.9843], ["Sn", "4a", 0.2396, 0.4425, 0.3237], ["Se", "4a", 0.0068, 0.117, 0.9494], ["Se", "4a", 0.0144, 0.1077, 0.7379], ["Se", "4a", 0.0263, 0.8744, 0.2286], ["Se", "4a", 0.0357, 0.8666, 0.4594], ["Se", "4a", 0.2359, 0.6347, 0.1593], ["Se", "4a", 0.2347, 0.6236, 0.955], ["Se", "4a", 0.2393, 0.8584, 0.8509], ["Se", "4a", 0.2428, 0.6419, 0.354]], "relaxed_in": "r²SCAN+rVV10", "starting_structure": "a measured one from the Crystallography Open Database"}, "notes_on_the_results": {"notes": ["The run of HISS didn't finish."]}, "run_times": {"this_calculation": ["HISS single point with band energies, unfinished (56 atoms, 4 k-points, bands at 1 k-point): 10 h on 32 vCPUs (AMD EPYC)."]}}